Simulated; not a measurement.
{"formula": "Sr(NO2)2·H2O", "space_group": "P2_1", "property": "relaxed structure and formation energy", "method": {"name": "r²SCAN", "program": "dft", "known_error": "On oxides and halides in our tests, it missed measured formation enthalpies by 0.07 eV per atom and volumes by 1% on average. Its competing phases and elements may have used any of our builds. Put on one zero, their energies agreed within 0.13 meV per atom in nine of ten, but about one magnetic run in fifty ended in another state."}, "notes": ["A learned potential took the relaxation's first steps, and DFT finished it. No distortion of lower symmetry was looked for, except any that an order of spins or orbitals brings, so the crystal may be unstable against one.", "The hull is built from a list of measured and predicted phases of these elements, in the same method. Most of those were relaxed by a learned potential and then loosely by DFT, which in a few left the potential's cell as it was.", "The formation energy leaves out zero-point energy, which matters with so much hydrogen.", "A label such as Sr1 counts that element's sites, in the structure's order.", "Our list of phases has no other structure of this formula, so none was compared.", "The gap in r²SCAN is typically 20 to 30% too narrow, by our tests."], "structure": {"cell": {"a": 4.488, "b": 8.905, "c": 12.54, "beta": 99.05}, "sites": [["Sr", "2a", 0.0706, 0, 0.4301], ["Sr", "2a", 0.1216, 0.7769, 0.0786], ["N", "2a", -0.0054, 0.6831, 0.8099], ["N", "2a", 0.422, 0.3786, 0.7653], ["N", "2a", 0.4719, 0.0145, 0.0027], ["N", "2a", 0.4735, 0.7614, 0.4828], ["H", "2a", 0.0896, 0.5695, 0.2823], ["H", "2a", 0.151, 0.8845, 0.672], ["H", "2a", 0.1525, 0.4698, 0.1905], ["H", "2a", 0.3999, 0.0093, 0.6843], ["O", "2a", 0.0017, 0.7113, 0.7122], ["O", "2a", 0.0293, 0.7962, 0.8705], ["O", "2a", 0.1455, 0.3467, 0.7573], ["O", "2a", 0.205, 0.9815, 0.6427], ["O", "2a", 0.2251, 0.5622, 0.2286], ["O", "2a", 0.246, 0.2766, 0.5094], ["O", "2a", 0.2526, 0.4932, 0.9955], ["O", "2a", 0.3797, 0.1393, 0.9633], ["O", "2a", 0.3914, 0.6323, 0.5054], ["O", "2a", 0.4873, 0.4603, 0.6919]], "relaxed_in": "r²SCAN", "before_relaxation": {"source": "a calculated one from the Materials Project", "space_group": "P2_1", "cell": {"a": 4.543, "b": 9.072, "c": 12.752, "beta": 99.39}, "sites": [["Sr", "2a", 0.0664, 0, 0.4279], ["Sr", "2a", 0.1207, 0.7755, 0.0763], ["N", "2a", 0.0077, 0.6886, 0.8088], ["N", "2a", 0.4262, 0.3774, 0.7685], ["N", "2a", 0.4712, 0.0136, 0.0028], ["N", "2a", 0.4728, 0.7612, 0.4846], ["H", "2a", 0.0952, 0.5718, 0.2831], ["H", "2a", 0.1418, 0.8873, 0.6691], ["H", "2a", 0.1576, 0.4718, 0.1924], ["H", "2a", 0.3893, 0.0123, 0.6813], ["O", "2a", 0.0113, 0.716, 0.711], ["O", "2a", 0.0254, 0.8023, 0.868], ["O", "2a", 0.1491, 0.3479, 0.7616], ["O", "2a", 0.1932, 0.9846, 0.6404], ["O", "2a", 0.2306, 0.5643, 0.2297], ["O", "2a", 0.2476, 0.277, 0.5099], ["O", "2a", 0.2533, 0.4924, 0.9958], ["O", "2a", 0.3801, 0.1391, 0.9658], ["O", "2a", 0.3956, 0.6335, 0.5107], ["O", "2a", 0.4908, 0.456, 0.6939]]}}, "values": {"formation_energy_eV_per_atom": -1.123, "energy_above_hull_meV_per_atom": 103, "cohesive_energy_eV_per_atom": 4.15, "band_gap_eV": 2.73, "gap_is_direct": true, "least_direct_gap_eV": 2.73, "density_g_per_cm3": 2.65, "volume_Å3_per_atom": 12.37, "magnetic_order": "none", "dimensions_of_bonding": 3, "is_polar": true, "nearest_neighbours_Å": {"H–O": 0.98, "N–O": 1.24, "Sr–O": 2.54}, "neighbours": {"Sr1": "9 O at 2.58 to 2.76 Å and 1 N at 2.80 Å [2 more N at 3.18 to 3.22 Å]", "Sr2": "7 O at 2.54 to 2.83 Å and 2 N at 2.75 and 2.89 Å [1 more N at 3.23 Å]", "N1": "2 O at 1.26 Å (114° apart)", "N2, N3 and N4": "2 O at 1.24 to 1.26 Å (114 to 115° apart) and 1 Sr at 2.75 to 2.89 Å", "H1, H2, H3 and H4": "1 O at 0.98 Å, facing 1 O at 1.79 to 1.92 Å (O–H···O 150 to 178°)", "O1 and O2": "1 N at 1.26 Å and 1 Sr at 2.58 Å", "O3, O6, O7, O8, O9 and O10": "1 N at 1.24 to 1.26 Å and 2 Sr at 2.54 to 2.83 Å", "O4 and O5": "2 H at 0.98 Å (101 to 106° apart) and 1 Sr at 2.65 to 2.67 Å"}, "lowest_mixture_of_other_formulas": [{"formula": "Sr(NO3)2", "space_group": "Pa-3", "share_of_atoms": 0.443, "formation_energy_eV_per_atom": -1.171, "structure_is_from": "the Materials Project"}, {"formula": "Sr2(NO3)(OH)3", "space_group": "P-62m", "share_of_atoms": 0.26, "formation_energy_eV_per_atom": -1.693, "structure_is_from": "the Materials Project"}, {"formula": "Sr(OH)2·8H2O", "space_group": "P4/ncc", "share_of_atoms": 0.217, "formation_energy_eV_per_atom": -1.22, "structure_is_from": "the Materials Project"}, {"formula": "N2", "space_group": "Pa-3", "share_of_atoms": 0.08, "formation_energy_eV_per_atom": -0.016, "structure_is_from": "the Materials Project"}], "energy_above_that_mixture_meV_per_atom": 103}, "measured": ["Measured on Sr(NO2)2(H2O) (phase not stated): density 2.41 g/cm³ (273 K).", "Measured on Sr(NO2)2(H2O) (phase not stated): density 2.408 g/cm³ (273 K)."], "notes_on_the_results": {"notes": ["Through its 9 O, Sr1 shares edges with 2 Sr, and corners with 3 Sr. Through its 7 O, Sr2 shares corners with 5 Sr. That count leaves out N.", "The formation energy is relative to fcc Sr (ferromagnetic in r²SCAN, unlike the real metal; the moments lower that metal by about 8 meV per Sr atom), N₂ molecules, H₂ molecules and O₂ molecules.", "The relaxed crystal is itself among the listed phases, one from the Materials Project, and the Materials Project or the COD lists a sample in its space group.", "No moments survive from a start with parallel spins.", "The band gap is direct, at the zone-boundary point k = (0.5, 0, 0). The conduction bands are as low at the zone-boundary point k = (0.5, 0, −0.5), to within 0.01 eV. Here k is in the reciprocal axes of the conventional cell."]}, "run_times": {"relaxation_and_ground_state": ["The learned potential PET-MAD, first guess at the structure, which DFT may not use (40 atoms): 24 s on 4 vCPUs (AMD EPYC).", "r²SCAN single point, 2 runs (40 atoms): 16 s (20 k-points, spin-polarised) and 20 s (84 k-points) on 16 vCPUs (AMD EPYC).", "r²SCAN relaxation (40 atoms, 20 k-points, 8 steps): 21 s on 16 vCPUs (AMD EPYC).", "r²SCAN single point with band energies, 2 runs (40 atoms, 20 k-points): 22 s (bands at 31 k-points) and 43 s (bands at 72 k-points) on 16 vCPUs (AMD EPYC).", "Together these used 34 vCPU-minutes."]}}